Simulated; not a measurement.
{"formula": "Ti2Fe3Sn", "space_group": "P6_3/mmc", "property": "magnetic ground state among collinear orders", "method": {"name": "r²SCAN", "program": "dft", "known_error": "On metals of V to Ni other than oxides and halides in our tests, it told rightly whether a magnet has a net moment or is an antiferromagnet in 82 of 96, made strong magnets' net moments 14% too large on average, and gave moments to 13 of 22 that have no magnetic order. Its competing phases and elements may have used any of our builds. Put on one zero, their energies agreed within 0.13 meV per atom in nine of ten, but about one magnetic run in fifty ended in another state."}, "notes": ["The moments are spins alone, and a site's is that within a sphere whose radius is about 0.4 of its atom's shortest bond.", "The values with spin–orbit coupling rest on a further run, with no atom moved and the spins started along c. All the others leave it out.", "The polarisation is averaged over about 0.1 eV.", "Moments that are too large can reverse the polarisation's sign, as they do in iron.", "r²SCAN puts the magnetic metals Cr, Fe and Co too low in energy beside many of their compounds, so one that has been made can seem unstable, most of all where that element is among its competing phases.", "In our tests r²SCAN made most magnetic metals' net moments too large, a few by over half. A weak moment can be several times too large, and even a large one may not be real."], "caution": "Some of these results are doubtful; see the notes after them.", "values": {"magnetic_order": "ferrimagnetic", "kind_of_order_is_decided_in_this_method": true, "net_moment_μB_per_formula_unit": 4.23, "magnetisation_T": 0.55, "site_moments_μB": {"Ti": -1.13, "Fe": 2.47}, "spin_polarisation_at_fermi_level_percent": 36, "with_spin_orbit": {"sizes_of_spin_moments_μB": {"Ti": 1.13, "Fe": 2.48}, "net_spin_moment_μB_per_formula_unit": 4.25}, "without_it_on_the_same_k_points": {"sizes_of_spin_moments_μB": {"Ti": 1.13, "Fe": 2.48}, "net_spin_moment_μB_per_formula_unit": 4.26}, "list_of_orders": [{"order": "the ground state's order (spins opposed in none of the Fe–Fe pairs at 2.35 Å, none at 2.61 Å, all of the Fe–Ti pairs at 2.91 Å and all at 3.01 Å)", "energy_meV_per_magnetic_atom": 0}, {"order": "spins opposed in none of the Fe–Fe pairs at 2.35 Å, none at 2.61 Å, all of the Fe–Ti pairs at 2.91 Å and none at 3.01 Å (0.6 μB on Ti)", "energy_meV_per_magnetic_atom": 78}, {"order": "spins opposed in none of the Fe–Fe pairs at 2.35 Å, 2/3 at 2.61 Å, 2/3 of the Fe–Ti pairs at 2.91 Å and none at 3.01 Å (0.2 μB on Ti)", "energy_meV_per_magnetic_atom": 183}]}, "structure": {"cell": {"a": 4.953, "c": 8.426}, "sites": [["Ti", "4f", "1/3", "2/3", 0.0696], ["Fe", "6h", 0.8246, 0.6492, 0.25], ["Sn", "2a", 0, 0, 0]], "relaxed_in": "r²SCAN", "starting_structure": "a guess, made by putting other elements into a known structure and scaling its cell"}, "ground_state": {"method": "r²SCAN", "program": "dft", "energy_above_hull_meV_per_atom": 55}, "notes_on_the_results": {"notes": ["By their coarse meshes of k-points, the list's energies can be several meV off.", "This is the lowest state found from 65 collinear starts. The list's distances and energies, per Fe, are from rougher runs with fewer k-points, on the structure relaxed from parallel spins. Some spins of a parallel start turned over by themselves, so there is no relaxed parallel state to compare with. The list leaves out further states, from +196 up."]}}